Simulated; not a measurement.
{"formula": "TlNiO3", "space_group": "Pnma", "property": "electric field gradients and quadrupole couplings", "method": {"name": "r²SCAN+U (U = 2.4 eV on Ni)", "program": "our DFT code", "known_error": "In our tests on 74 crystals, none a known magnet or with a U, 83 quadrupole couplings lay typically 10% from the measured ones, but small ones can be far off, and in four salts with nearly degenerate d orbitals Fe's Mössbauer splittings were mostly 1.6 to 3 times too large."}, "notes": ["The gradients are for atoms at rest. Vzz is the tensor's principal value of largest size. A coupling is the size of eQVzz/h, for the isotope's tabulated quadrupole moment Q (Stone, IAEA, INDC(NDS)-0833, 2021). A site's number counts its element's sites in the structure's order.", "Spin–orbit coupling is left out, which can move the gradients at and beside Tl. In our tests it moved some heavy elements' by next to nothing, and Bi's in Bi₂Se₃ by over half.", "The gradient at Ni is less sure than the known error says. In our repeats of gradients over 0.3 × 10²¹ V/m² that passed our other checks, our DFT code's and VASP's sizes differed by over a quarter at 17 of 48 sites of Ni and 12 of 44 of Ir, against 4% of all others.", "We haven't compared a gradient at Tl with measurement, so the known error doesn't cover it.", "The gradients are those of the magnetic state, whose order, uneven filling of the orbitals or slight distortion can give a site a gradient or an asymmetry that the structure's symmetry forbids. Where it makes a site's atoms differ, the largest is given. An NQR line leaves out the hyperfine field of that order, which would split it.", "The remaining notes are on the crystal's structure and ground state.", "The measured crystal that matches it was made under high pressure, and may be only metastable at normal pressure.", "r²SCAN+U can choose the wrong magnetic order, or give one to a crystal that really has none."], "caution": "Some of these results are doubtful; see the notes after them.", "structure": {"cell": {"a": 5.373, "b": 7.611, "c": 5.25}, "sites": [["Tl", "4c", 0.0494, 0.25, 0.4844], ["Ni", "4a", 0, 0, 0], ["O", "4c", 0.457, 0.25, 0.6043], ["O", "8d", 0.2055, 0.5568, 0.7031]], "relaxed_in": "r²SCAN+U (U = 2.4 eV on Ni)", "starting_structure": "a measured one from the Crystallography Open Database"}, "values": {"sites": {"Tl": {"Vzz_1e21_V_per_m2": -14.6, "asymmetry": 0.47}, "Ni": {"Vzz_1e21_V_per_m2": 0.44, "asymmetry": 0.96, "isotope": "61Ni", "quadrupole_coupling_size_MHz": 1.71, "highest_NQR_line_MHz": 0.978}, "O1": {"Vzz_1e21_V_per_m2": -6.23, "asymmetry": 0.99, "isotope": "17O", "quadrupole_coupling_size_MHz": 3.86, "highest_NQR_line_MHz": 1.02}, "O2": {"Vzz_1e21_V_per_m2": 8.31, "asymmetry": 0.83, "Vzz_axis": "at 14° to its shortest bond (to Ni)", "isotope": "17O", "quadrupole_coupling_size_MHz": 5.14, "highest_NQR_line_MHz": 1.4}}}, "ground_state": {"method": "r²SCAN+U", "program": "our DFT code", "energy_above_hull_meV_per_atom": 54, "magnetic_order": "ferromagnetic"}, "notes_on_the_results": {"notes": ["By Löwdin's projections, O1's p orbital along the axis of Vzz holds 1.74 electrons, and the two across it 1.60 each on average; O2's p orbital along the axis of Vzz holds 1.54 electrons, and the two across it 1.70 each on average. These counts move charge from anions to cations, so they compare only between sites with like neighbours, and to about 0.03 electron. In our tests an imbalance of under 0.2 electron followed the gradient poorly.", "At Tl and Ni, a coarser mesh of k-points may change the gradient by up to a quarter, or by 0.04 × 10²¹ V/m² where it is small.", "Where the asymmetry is near 1, Vzz's sign and axis say little.", "The remaining notes are on the crystal's structure and ground state.", "Another structure of this formula, a measured one (COD 4002507) in space group P2_1/c, lies 5 meV per atom below the crystal.", "The electrons with a U may settle in several states, and this is the lowest that a search found in this cell.", "The crystal comes out as a metal with its U, which suits insulators: a U favours moments, and an order of charges or orbitals that would open a gap can be missed."]}, "run_times": {"this_property": ["Our DFT code, r²SCAN+U single point with electric field gradients, 2 runs (20 atoms, spin-polarised): 1.8 min (420 k-points) and 1.9 min (864 k-points) on 16 vCPUs.", "Our DFT code, r²SCAN+U single point (20 atoms, 420 k-points, spin-polarised): 88 s on 16 vCPUs (AMD EPYC).", "Together these used 84 vCPU-minutes."]}}